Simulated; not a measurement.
{"formula": "SrPt2Al", "space_group": "Pnma", "property": "optical response and colour of a metal", "method": {"name": "r²SCAN", "program": "dft", "known_error": "In our tests on 21 metals, its reflectance near 633 nm missed the measured one by 4 percentage points in the median, but by 19 to 28 in copper, TiN and AuAl₂, and in an earlier test by 38 in VN."}, "notes": ["The spectrum is that of independent particles, without local fields or spin–orbit coupling. The free electrons' damping isn't calculated, but taken as 0.1 eV. The transitions between bands are smeared by 0.1 eV, and their lifetimes, which would smooth peaks and dips, are left out.", "A reflectance is a flat surface's at normal incidence, and the colour is that of its mirror reflection in daylight. They and ε are means over polarisations. The film is free-standing and has that mean ε, and the sunlight is AM1.5G. The sphere is far smaller than the wavelength, and a value for a range is a mean over photon energy.", "The lowest plasmon is taken as the first energy at which ε₁ rises through zero with an ε₂ under 2, or under 5 if that zero is sharp. The strongest peak of energy loss can lie far higher. Over 8 eV ε₁ often grazes zero, so the plasmon can be many eV wide, and another zero could have counted. Its energy hasn't been tested against measurement."], "values": {"unscreened_plasma_energy_of_free_electrons_eV": 3.46, "least_unscreened_plasma_energy_over_polarisations_eV": 2.95, "polarisation_of_plasmon_and_onset": "along b", "lowest_plasmon_eV": 11.31, "interband_onset_eV": null, "reflectance_percent": {"450 nm": 57, "550 nm": 56, "633 nm": 56, "650 nm": 56}, "permittivity_at_633_nm": {"ε1": -1.8, "ε2": 19}, "interband_ε2": {"0.5 eV": 35, "0.75 eV": 39, "1 eV": 30, "1.25 eV": 32, "1.5 eV": 29, "2 eV": 20, "3 eV": 11, "5 eV": 5.1}, "plasmonic_quality_−ε1/ε2_at_633_nm": 0.09, "colour_CIELAB": {"L*": 80, "a*": 1, "b*": 0, "C*": 1}, "sunlight_absorbed_by_an_opaque_piece_percent": 42, "daylight_through_a_10_nm_film_percent": 24, "width_of_hyperbolic_range_eV": 0.0, "absorption_of_a_small_sphere_in_water_um2_per_um3": {"400 to 700 nm": 17, "700 to 1350 nm": 5.0}, "mean_interband_ε2_from_800_to_2500_nm": 33}, "structure": {"cell": {"a": 7.505, "b": 4.288, "c": 10.552}, "sites": [["Sr", "4c", 0.1398, 0.25, 0.1296], ["Pt", "4c", 0.1607, 0.25, 0.8058], ["Pt", "4c", 0.193, 0.25, 0.4276], ["Al", "4c", 0.4847, 0.25, 0.8929]], "relaxed_in": "r²SCAN", "starting_structure": "a calculated one from the Alexandria database"}, "ground_state": {"method": "r²SCAN", "program": "dft", "energy_above_hull_meV_per_atom": 41, "magnetic_order": "none"}, "notes_on_the_results": {"notes": ["The free electrons' plasma energy is 3.46 eV (2.9 along a, 4.1 along b and 3.2 along c). The plasmon is given for light polarised along b, where the crystal conducts best. That polarisation's ε₁ first rises through zero at 0.70 eV, but with an ε₂ of 42 that is too damped to count as a plasmon. The lowest zero that is sharp, or has little loss, is the plasmon at 11.31 eV.", "For light polarised along b, the ε₂ of the transitions between bands is already over 1 at 0.3 eV, the lowest energy that is looked at, so no onset is given. A clear window, in which it stays under 1 just above the plasmon, is looked for only where the plasmon lies under 5 eV.", "At 633 nm, by axis, ε is 0.30 + 20i along a, −10 + 19i along b and 4.9 + 19i along c. Depending on the polarisation, it reflects 54% along a, 65% along b and 49% along c, a contrast of 16 points.", "The absorption of a small sphere of it in water has no strong, clear peak between 0.5 and 5 eV, but rises to 90 μm² per μm³ by 5 eV. The sphere's plasmon needs ε₁ near −3.5 and a small ε₂.", "From 1.33 eV to 2.12 eV, ε₁ is negative for one polarisation and positive for another, and that is the widest of several such stretches. But to count as hyperbolic it has to be larger in size than ε₂ in both, and no such range is 0.05 eV wide. Within that stretch it comes nearest at 1.92 eV, where ε is 0.41 + 21i along a, −12 + 19i along b and 4.9 + 18i along c.", "The remaining notes are on the crystal's structure and ground state.", "Another structure of this formula, one built by analogy with a form of SrPdPt₂, in space group R-3m, lies 35 meV per atom below the crystal."]}, "run_times": {"this_property": ["r²SCAN single point with independent-particle optics (16 atoms, 168 k-points, 84-point k-mesh for the optics, 257 bands, k·p interpolation between the k-points): 4.7 min on 4 vCPUs (Intel Xeon)."]}}